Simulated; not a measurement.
{"formula": "TlSb3S5", "space_group": "P2_1/c", "property": "Bader charges", "method": {"name": "r²SCAN+rVV10, with Bader's analysis of the density", "program": "our DFT code", "known_error": "In our tests on over 100 crystals, our DFT code's and VASP's mean charges of an element differed by 0.01 e in the median, and by about 0.3 e at most, in perchlorates, where our DFT code's match a calculation with all the electrons."}, "notes": ["A Bader charge is not an oxidation state: in a salt it's usually smaller, and in an alloy it also counts how the atoms share the space.", "Our own script averages the atoms' charges, and gives any maximum of the density on a bond between two like atoms of a non-metal or metalloid to those atoms.", "The values leave out spin–orbit coupling.", "The remaining notes are on the crystal's structure and ground state.", "The gap in r²SCAN+rVV10 is typically 20 to 30% too narrow, by our tests."], "structure": {"cell": {"a": 7.247, "b": 15.568, "c": 8.985, "beta": 113.73}, "sites": [["Tl", "4e", 0.0096, 0.231, 0.0373], ["Sb", "4e", -0.0018, 0.0062, 0.2817], ["Sb", "4e", 0.4742, 0.5957, 0.1098], ["Sb", "4e", 0.4962, 0.1311, 0.9321], ["S", "4e", 0.2221, 0.0615, 0.6071], ["S", "4e", 0.2181, 0.6264, 0.8348], ["S", "4e", 0.2496, 0.053, 0.0041], ["S", "4e", 0.2943, 0.661, 0.2609], ["S", "4e", 0.3149, 0.2288, 0.3891]], "relaxed_in": "r²SCAN+rVV10", "starting_structure": "a measured one from the Crystallography Open Database"}, "values": {"mean_charges_e": {"Tl": 0.65, "Sb": 1.24, "S": -0.87}, "mean_basin_volumes_Å3": {"Tl": 28.6, "Sb": 22.6, "S": 27.1}}, "ground_state": {"method": "r²SCAN+rVV10", "program": "our DFT code", "energy_above_hull_meV_per_atom": 0, "magnetic_order": "none"}, "run_times": {"this_property": ["Our DFT code, r²SCAN+rVV10 single point with Bader charges (36 atoms, 48 k-points): 43 s on 16 vCPUs (AMD EPYC)."]}}